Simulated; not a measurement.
{"formula": "C28H22N2O18Sm2", "space_group": "P-1", "property": "point defect", "of": {"defect": "C vacancy", "site": ["C", "2i", 0.1618, 0.1215, 0.0326]}, "method": {"name": "r²SCAN+rVV10 supercell at one k-point, searched from several starting structures in PBEsol, corrected for its size, and set against HSE06's band edges", "program": "VASP 6.6.1, with our DFT code for the band edges and the permittivity, and pydefect 0.10.1 for the correction"}, "notes": ["Only the nearest neighbours are listed, so longer bonds may be left out.", "The remaining notes are on the crystal's structure and ground state.", "Sm is calculated as trivalent, with its 4f electrons held in the core, so their moment and levels are left out. Its PAW file is pslibrary's, regenerated with an added f projector that was set by agreement with VASP.", "Sm's empty 4f level may really lie below the conduction band, and narrow the gap.", "The gap in r²SCAN+rVV10 is usually too narrow, unless a real 4f level lies inside it."], "caution": "Some of these results are doubtful; see the notes after them.", "structure": {"cell": {"a": 7.218, "b": 8.42, "c": 11.875, "alpha": 74.45, "beta": 87.19, "gamma": 85.75}, "sites": [["N", "2i", 0.0102, 0.2074, 0.0659], ["H", "2i", 0.0885, 0.1143, 0.5622], ["H", "2i", 0.062, 0.1008, 0.3551], ["H", "2i", 0.1059, 0.3753, 0.8492], ["H", "2i", 0.0941, 0.305, 0.5313], ["H", "2i", 0.1387, 0.7251, 0.7969], ["H", "2i", 0.1827, 0.1319, 0.9399], ["H", "2i", 0.2072, 0.1582, 0.7176], ["H", "2i", 0.3635, 0.7515, 0.9133], ["H", "2i", 0.3937, 0.9537, 0.0837], ["H", "2i", 0.4152, 0.1343, 0.7429], ["H", "2i", 0.4283, 0.385, 0.9261], ["Sm", "2i", 0.3007, 0.6888, 0.496], ["C", "2i", 0.0217, 0.8007, 0.8186], ["C", "2i", 0.0424, 0.6273, 0.1324], ["C", "2i", 0.073, 0.4833, 0.3416], ["C", "2i", 0.0903, 0.1015, 0.2648], ["C", "2i", 0.1145, 0.7014, 0.0218], ["C", "2i", 0.1618, 0.1215, 0.0326], ["C", "2i", 0.1603, 0.5584, 0.2243], ["C", "2i", 0.2401, 0.9983, 0.235], ["C", "2i", 0.2774, 0.0229, 0.1128], ["C", "2i", 0.3058, 0.6946, -0.0004], ["C", "2i", 0.3535, 0.5572, 0.2048], ["C", "2i", 0.4066, 0.0429, 0.5148], ["C", "2i", 0.4228, 0.62, 0.0911], ["C", "2i", 0.4885, 0.4799, 0.3], ["O", "2i", 0.0178, 0.2132, 0.5733], ["O", "2i", 0.0844, 0.5714, 0.655], ["O", "2i", 0.164, 0.478, 0.4311], ["O", "2i", 0.2652, 0.9584, 0.5345], ["O", "2i", 0.2924, 0.1203, 0.7811], ["O", "2i", 0.335, 0.89, 0.3094], ["O", "2i", 0.4071, 0.1898, 0.517], ["O", "2i", 0.4284, 0.6546, 0.7011], ["O", "2i", 0.4819, 0.4464, 0.6218]], "relaxed_in": "r²SCAN+rVV10", "starting_structure": "a measured one from the Crystallography Open Database"}, "values": {"stable_charges": null, "transition_levels": null, "formation_energy_with_fermi_level_at_valence_band_top_eV": null, "formation_energy_with_fermi_level_in_mid_gap_eV": null}, "ground_state": {"method": "r²SCAN+rVV10", "program": "our DFT code", "energy_above_hull_meV_per_atom": 171, "magnetic_order_without_4f_moments": "none"}, "notes_on_the_results": {"notes": ["Charges from +2 to −2 were calculated, in a supercell of 144 atoms whose images lie 10.7 Å apart. There, at one mean-value k-point, away from Γ, VASP relaxed twelve defect structures with PBEsol, and then, with r²SCAN+rVV10, the best at each charge that the defect held. A relaxation stops, often at its first step in the second functional, once it is predicted to gain under 4 meV more in the first or 8 meV in the second, and that gain is counted. One that runs out of steps may have up to 50 meV left. The size correction (after Kumagai and Oba) uses a static permittivity of 4.2 to 5.8 by axis. Of two sites it is on the one that is lowest at a charge of 0, by 0.62 eV in PBEsol. Its other charges were started only there, and on another site its levels may differ. Of the 14 sites that C has, only three were calculated.", "The band edges are HSE06's, by our DFT code, 4.1 eV apart. Aligned by the mean electrostatic potential, HSE06's valence-band top lies 0.39 eV below r²SCAN+rVV10's, and its conduction-band bottom 0.37 eV above r²SCAN+rVV10's, whose gap is 3.30 eV with the supercell's settings. The 4f electrons of Sm are held in the core, so any band edge, level or trapping that they would bring is left out. Unless it is said below, a deep level stays put while those edges move, so its depth changes by that edge's shift.", "The defect's levels aren't settled, since at a charge of +2 and +1 a run didn't finish or didn't settle.", "The study goes on without counting those runs of the defect, so none of the numbers below is settled. As the Fermi level rises through the gap, the defect's charge goes from +1 to 0, then −1, then −2. (+1/0) lies 0.73 eV above the valence-band top and 3.33 eV below the conduction-band bottom. (0/−1) lies 1.76 eV above the valence-band top and 2.30 eV below the conduction-band bottom. (−1/−2) lies 3.96 eV above the valence-band top and 0.10 eV below the conduction-band bottom.", "At a charge of 0, one H atom nearby moves 1.1 Å, into the empty site, and then has 1 C at 1.08 Å. At a charge of −1, with one unpaired electron and 52% of the atoms' spin on two C, one H atom nearby moves 1.3 Å, into the empty site, and then has 1 C at 1.08 Å. At a charge of +1, with one unpaired electron and 64% of the atoms' spin on one N, three C and one O, one C atom nearby moves 1.2 Å, to lie between two empty sites, and then has 1 H at 1.10 Å, while 4 other C atoms move 0.6 to 0.7 Å, and 3 atoms have between them formed 1 C–H bond of 1.09 Å and 1 C–C bond of 1.64 Å. At a charge of −2, one H atom nearby moves 1.4 Å, into the empty site, and then has 1 C at 1.08 Å.", "Formation energy, not settled: 2.51 eV with the Fermi level in mid-gap (2.04 eV at the valence-band top and 0.37 eV at the conduction-band bottom), with a chemical potential, counted from the element at 0 K, of 0.00 eV for C, in equilibrium with elemental C, solid H₂O from the Materials Project, solid (NH₄)₄(CO₃)(HCO₃)₂·H₂O from the Materials Project and solid NH₄HCO₃ from the Materials Project. By these energies the crystal can't form from H₂, N₂ and O₂ at 1000 K and 1 bar (−0.71 eV for H, −1.03 eV for N and −1.10 eV for O), so, of the growths that its competing phases allow, the one that needs the least of those gases is taken, whether or not it is the best. These energies put the crystal 171 meV per atom above its competing phases of other formulas, so it is taken as level with them, which narrows the chemical potentials' range or fixes them.", "At a charge of 0 the defect can capture an electron from the conduction-band bottom, which frees 2.30 eV. Its luminescence isn't settled, since its levels aren't, so these numbers are only for information. The atoms then move, by 2.8 amu^½ Å in mass-weighted distance, and give 0.49 eV to phonons, so the emission peaks at 1.81 eV. Of that relaxation, 0.20 eV is the correction for the cell's size, mostly for the ions' polarisation beyond it. The motion and its forces are only those within the cell. By the forces that set off that motion, the phonons' mean energy is 82 meV, and so the Huang–Rhys factor is 5.9. That makes the band 0.47 eV wide at half its height in the cold, and 0.49 eV at 300 K. The two states' parabolas cross 1.7 eV up, which is the classical barrier to capture without light. Any error in HSE06's gap passes into these energies.", "At a charge of +2 and +1 at least one starting structure didn't settle, or rearranged the whole cell, and is left out. It didn't settle on every site, so a lower one may have been missed. That near the conduction-band bottom, and at so high a charge, (−1/−2) may not lie in the gap at all, given the error of the correction for the cell's size."], "on_the_method": {"known_error": "This sort of defect wasn't checked systematically, but donors' levels deeper than 0.1 eV were 0.4 eV from measured ones on average, and anion vacancies' 0.6 eV; formation energies were 0.5 eV off for Schottky and Frenkel pairs, nearly all in halides, and a like calculation of neutral oxygen vacancies was 0.8 eV off."}}, "run_times": {"this_property": ["Our DFT code, r²SCAN single point, 2 runs (72 atoms): 28 s (18 k-points) and 67 s (72 k-points) on 16 vCPUs (Intel Xeon).", "Our DFT code, r²SCAN single point with band energies, 4 runs (72 atoms): from 26 s (18 k-points, bands at 15 k-points) to 76 s (18 k-points, bands at 96 k-points) on 16 vCPUs (Intel Xeon), summing to 3.5 min.", "Our DFT code, HSE06 single point with band energies (72 atoms, 12 k-points, bands at 4 k-points): 6.2 min on 32 vCPUs (Intel Xeon).", "Our DFT code, r²SCAN DFPT Γ-point phonons, permittivity and Born charges with their ground state (72 atoms, 18 k-points, 144-point k-mesh for the field's response in a reduced basis): 4.4 h on 16 vCPUs (Intel Xeon).", "pydefect, finite-size charge corrections, 14 runs: 2 to 4 s each on 4 vCPUs (AMD EPYC), summing to 35 s.", "Its runs, timed or not, include those on the perfect crystal, and any on an element, but not those behind its hull of competing phases."]}}